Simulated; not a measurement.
{"formula": "Sr2RuO4", "space_group": "I4/mmm", "property": "electric field gradients and quadrupole couplings", "method": {"name": "r²SCAN", "program": "dft", "known_error": "In our tests on 74 crystals, none a known magnet or with a U, 83 quadrupole couplings lay typically 10% from the measured ones, but small ones can be far off, and in four salts with nearly degenerate d orbitals Fe's Mössbauer splittings were mostly 1.6 to 3 times too large."}, "notes": ["The gradients are for atoms at rest. Vzz is the tensor's principal value of largest size. A coupling is the size of eQVzz/h, for the isotope's tabulated quadrupole moment Q (Stone, IAEA, INDC(NDS)-0833, 2021). A site's number counts its element's sites in the structure's order.", "The gradients are those of the magnetic state, whose order, uneven filling of the orbitals or slight distortion can give a site a gradient or an asymmetry that the structure's symmetry forbids. Where it makes a site's atoms differ, the largest is given. An NQR line leaves out the hyperfine field of that order, which would split it.", "The remaining notes are on the crystal's structure and ground state.", "Without a U, r²SCAN can turn an insulating oxide or halide with moments into a metal.", "r²SCAN can give a metal moments that are too large, or that the real one lacks, and can choose the wrong order."], "caution": "Some of these results are doubtful; see the notes after them.", "structure": {"cell": {"a": 3.89, "c": 12.691}, "sites": [["Sr", "4e", 0, 0, 0.3538], ["Ru", "2a", 0, 0, 0], ["O", "4c", 0, 0.5, 0], ["O", "4e", 0, 0, 0.1618]], "relaxed_in": "r²SCAN", "starting_structure": "a measured one from the Crystallography Open Database"}, "values": {"sites": {"Sr": {"Vzz_1e21_V_per_m2": -3.44, "asymmetry": 0.0, "isotope": "87Sr", "quadrupole_coupling_size_MHz": 25.4, "highest_NQR_line_MHz": 4.23}, "Ru": {"Vzz_1e21_V_per_m2": -2.9, "asymmetry": 0.0, "isotope": "101Ru", "quadrupole_coupling_size_MHz": 32.3, "highest_NQR_line_MHz": 9.68}, "O1": {"Vzz_1e21_V_per_m2": 9.39, "asymmetry": 0.04, "Vzz_axis": "at right angles to c (towards a neighbouring Ru)", "isotope": "17O", "quadrupole_coupling_size_MHz": 5.81, "highest_NQR_line_MHz": 1.74}, "O2": {"Vzz_1e21_V_per_m2": 6.42, "asymmetry": 0.0, "Vzz_axis": "along c (towards a neighbouring Ru)", "isotope": "17O", "quadrupole_coupling_size_MHz": 3.97, "highest_NQR_line_MHz": 1.19}}}, "ground_state": {"method": "r²SCAN", "program": "dft", "energy_above_hull_meV_per_atom": 0, "magnetic_order": "ferromagnetic", "kind_of_order_is_decided_in_this_method": false}, "notes_on_the_results": {"notes": ["By Löwdin's projections, O1's p orbital along the axis of Vzz holds 1.49 electrons, and the two across it 1.72 each on average; O2's p orbital along the axis of Vzz holds 1.54 electrons, and the two across it 1.71 each on average. These counts move charge from anions to cations, so they compare only between sites with like neighbours, and to about 0.03 electron. They can explain a change of tens of percent in a gradient, but no smaller one.", "At Sr and Ru, a coarser mesh of k-points may change the gradient by up to a quarter, or by 0.04 × 10²¹ V/m² where it is small.", "The remaining notes are on the crystal's structure and ground state.", "The magnetic order is undecided, since the lowest states are too close to rank with confidence.", "The Ru ions lie on a symmetry axis and, by a rough count from the net moment, may have their d level partly filled, and no run started from a Jahn–Teller distortion that alternates from ion to ion. So r²SCAN could have missed a gap that needs such a distortion, or an order of the orbitals or charges.", "The ground state leaves out spin–orbit coupling, which is strong on Ru, and can change or remove the moments, and with them the order and any gap."]}, "run_times": {"this_property": ["r²SCAN single point with electric field gradients, 2 runs (7 atoms, spin-polarised): 9 s (1,944 k-points) and 31 s (3,969 k-points) on 16 vCPUs (AMD EPYC).", "r²SCAN single point (7 atoms, 1,600 k-points, spin-polarised): 10 s on 16 vCPUs (AMD EPYC).", "Together these used 13 vCPU-minutes."]}}